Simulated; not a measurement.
{"formula": "VFeCoBe", "space_group": "F-43m", "property": "Mössbauer parameters", "of": {"nucleus": "57Fe"}, "method": {"name": "r²SCAN", "program": "dft", "known_error": "In our tests its isomer shifts missed 37 measured ones by 0.07 mm/s on average, and its splittings were typically a quarter off, but far more in FeSi, FeP and FeSe and where d orbitals are nearly degenerate."}, "notes": ["The parameters are for atoms at rest. Velocities are for the γ ray of 14.41 keV.", "The isomer shift is against α-iron, at room temperature, from the density at the nucleus by a straight line that is fitted to the measured shifts of 37 sites.", "The remaining notes are on the crystal's structure and ground state.", "r²SCAN puts the magnetic metals Cr, Fe and Co too low in energy beside many of their compounds, so one that has been made can seem unstable, most of all where that element is among its competing phases.", "In an intermetallic compound, boride, carbide or silicide of a transition metal, the gap in r²SCAN can be too wide as well as too narrow."], "structure": {"cell": {"a": 5.436}, "sites": [["V", "4a", 0, 0, 0], ["Fe", "4c", 0.25, 0.25, 0.25], ["Co", "4d", 0.75, 0.75, 0.75], ["Be", "4b", 0.5, 0.5, 0.5]], "relaxed_in": "r²SCAN", "starting_structure": "a calculated one from the Alexandria database"}, "values": {"sites": {"Fe": {"isomer_shift_mm_per_s": -0.13, "quadrupole_splitting_mm_per_s": 0}}}, "ground_state": {"method": "r²SCAN", "program": "dft", "energy_above_hull_meV_per_atom": 41, "magnetic_order": "none"}, "notes_on_the_results": {"notes": ["By Löwdin's projections, Fe's d orbitals hold 6.96 electrons. These counts move charge from anions to cations, so they compare only between sites with like neighbours, and to about 0.03 electron."]}, "run_times": {"this_property": ["r²SCAN single point with electric field gradients (4 atoms, 1,024 k-points): 8 s on 4 vCPUs (Intel Xeon).", "r²SCAN single point (4 atoms, 1,024 k-points): 6 s on 4 vCPUs (Intel Xeon).", "Together these used 56 vCPU-seconds."]}}